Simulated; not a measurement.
{"formula": "AgSCN", "space_group": "C2/c", "property": "Seebeck coefficient against doping and temperature", "of": {"carriers": "electrons"}, "method": {"name": "Boltzmann equation at a constant relaxation time, on HSE06's bands with spin–orbit coupling, as our own script fitted them to its levels and r²SCAN's", "program": "The DFT code and BoltzTraP2 26.3.1", "known_error": "In our only tests with gaps over 1 eV in r²SCAN, on three oxides and TiCoSb, whose gaps reach 2.2 eV, it fell short of all 14 measured coefficients, typically by a third. Our checks add no k-points between the lines that a note describes, so a value can occasionally be off by several times what they show, above all where many bands cross near an edge, as in a supercell."}, "notes": ["Each mass is that of one parabolic band with as many electrons and the same conductivity or Seebeck coefficient.", "The values without an axis are for grains of all orientations side by side. In so low a symmetry the axes are the conductivity's principal ones, which are found anew at each doping and temperature.", "While one sign of carrier conducts, the coefficient depends on how the relaxation time changes with energy, and not on its length. The second set of values has scattering in proportion to the density of states, which in doped crystals missed measurements by more, nearly always falling short, and sometimes had the wrong sign.", "Doping only moves the Fermi level in the static crystal's bands, which is crude at 10²¹ per cm³. Phonon drag and polarons are left out, and whether the crystal can be so doped or so heated isn't calculated.", "The remaining notes are on the crystal's structure and ground state.", "r²SCAN puts Cu's and Ag's filled d levels too high, so such a compound's gap is typically 0.6 to 1.1 eV too narrow, and can close."], "caution": "Some of these results are doubtful; see the notes after them.", "structure": {"cell": {"a": 8.723, "b": 8.075, "c": 8.14, "beta": 94.03}, "sites": [["Ag", "8f", 0.0957, 0.1427, 0.0996], ["C", "8f", 0.1425, 0.3934, 0.6106], ["N", "8f", 0.0572, 0.2977, 0.548], ["S", "8f", 0.2392, 0.0311, 0.802]], "relaxed_in": "r²SCAN", "starting_structure": "a measured one from the Crystallography Open Database"}, "values": {"net_doping_per_cm3": [1e+18, 1e+19, 1e+20, 1e+21], "seebeck_coefficient_microvolt_per_K": {"300 K": [-520, -324, -146, -54], "600 K": [-627, -429, -240, -108], "900 K": [-700, -502, -310, -151]}, "seebeck_coefficient_with_scattering_by_density_of_states_microvolt_per_K": {"300 K": [-460, -264, -92, -5], "600 K": [-553, -356, -166, -40], "900 K": [-617, -419, -226, -80]}, "seebeck_coefficient_by_axis_microvolt_per_K": {"best conducting": {"300 K": [-513, -317, -135, -28], "600 K": [-602, -404, -212, -72], "900 K": [-665, -467, -273, -118]}, "second": {"300 K": [-524, -329, -154, -86], "600 K": [-644, -447, -263, -153], "900 K": [-746, -549, -359, -191]}, "third": {"300 K": [-569, -375, -208, -61], "600 K": [-711, -513, -315, -106], "900 K": [-734, -535, -333, -140]}}, "conductivity_over_relaxation_time_1e18_per_ohm_m_s": {"300 K": [0.03, 0.3, 2.7, 16], "600 K": [0.023, 0.23, 2.2, 16], "900 K": [0.019, 0.19, 1.8, 15]}, "conductivity_over_relaxation_time_by_axis_1e18_per_ohm_m_s": {"best conducting": {"300 K": [0.064, 0.63, 5.5, 22], "600 K": [0.043, 0.43, 3.9, 21], "900 K": [0.031, 0.3, 2.9, 19]}, "second": {"300 K": [0.02, 0.2, 1.9, 16], "600 K": [0.017, 0.17, 1.6, 17], "900 K": [0.016, 0.16, 1.6, 18]}, "third": {"300 K": [0.0067, 0.067, 0.73, 10], "600 K": [0.0093, 0.093, 0.97, 9.6], "900 K": [0.01, 0.1, 1.0, 8.9]}}, "fermi_level_above_the_conduction_band_bottom_eV": {"300 K": [-0.09, -0.03, 0.05, 0.21], "600 K": [-0.25, -0.13, 0.0, 0.19], "900 K": [-0.44, -0.26, -0.07, 0.16]}, "conductivity_mass_in_electron_masses": {"300 K": [0.93, 0.94, 1.0, 1.8], "600 K": [1.2, 1.2, 1.3, 1.8], "900 K": [1.5, 1.5, 1.5, 1.9]}, "seebeck_mass_in_electron_masses": {"300 K": [1.2, 1.2, 1.3, 1.8], "600 K": [1.4, 1.4, 1.5, 2.0], "900 K": [1.7, 1.7, 1.7, 2.0]}, "highest_power_factor_over_relaxation_time_1e10_W_per_m_K2_s": {"300 K": 5.7, "600 K": 18, "900 K": 34}, "doping_at_that_power_factor_per_cm3": {"300 K": 1e+20, "600 K": 1e+21, "900 K": 1e+21}, "seebeck_coefficient_at_that_power_factor_microvolt_per_K": {"300 K": -148, "600 K": -108, "900 K": -151}, "gap_of_these_bands_eV": 3.45}, "ground_state": {"method": "r²SCAN", "program": "dft", "energy_above_hull_meV_per_atom": 268, "magnetic_order": "none"}, "notes_on_the_results": {"notes": ["The bands are r²SCAN's, corrected by a fit to HSE06's own levels at 37 k-points. Near the edges the fit misses a point that is left out of it by about 3 meV, on average.", "The bands have a gap of 3.45 eV, against a gap of 2.68 eV in r²SCAN with spin–orbit coupling.", "Within 0.3 eV of their bottom, the conduction bands have minima at Γ (one valley).", "The sums count the calculated bands' states within 1.2 eV of the band edges, with BoltzTraP2's limit on the Fermi function's argument (fd._FD_XMAX) set to 60. For the second set, our script finds the mean squared velocity at each energy in bins of 0.005 meV, on up to eight randomly shifted k-meshes.", "BoltzTraP2 interpolated the bands from 766 k-points that symmetry leaves distinct, and misses further points near the edges by about 1 meV. The crystal's lattice planes lie up to 8.1 Å apart, so each k-point near a band edge was put on a line of 12 across the zone, at right angles to those planes. As a check, the sums were repeated with lines of half as many, and with a Fourier series that is smoother from one line to the next, each time with other random shifts. That changes the given tables of Seebeck coefficients and conductivities by 2% or less, with a coefficient's size taken as at least 86 μV/K and at most 500.", "The highest power factor is sought among the dopings of 10¹⁷ to 10²¹ per cm³ that give the coefficient the carriers' own sign, and leave the Fermi level within 0.5 eV of the gap. At 600 and 900 K it is still rising at one of those limits."]}, "run_times": {"this_property": ["r²SCAN+SOC single point with band energies, 7 runs (16 atoms, 32 k-points): from 9 s (bands at 7 k-points) to 42 s (bands at 103 k-points) on 16 vCPUs (AMD EPYC), summing to 2.6 min.", "Gaussian-process model of a hybrid's correction to the bands, 3 runs: 1 to 2 s each on 4 vCPUs (Intel Xeon), summing to 4 s.", "HSE06+SOC single point with band energies, 2 runs (16 atoms, 16 k-points, light settings): 73 s (bands at 12 k-points) and 2.1 min (bands at 18 k-points) on 16 vCPUs (AMD EPYC).", "r²SCAN+SOC single point with band energies, 5 runs (16 atoms, 32 k-points, bands at 106 k-points): 33 to 91 s each on 16 vCPUs (Intel Xeon), summing to 5.6 min.", "BoltzTraP2, band interpolation and Boltzmann transport, 3 runs (16 atoms, 10 bands): from 17 s (460 irreducible k-points) to 21 s (766 irreducible k-points) on 4 vCPUs (AMD EPYC), summing to 55 s.", "BoltzTraP2, band interpolation and search for valleys (16 atoms, 10 bands, 242 irreducible k-points): 3 s on 4 vCPUs (AMD EPYC).", "Together these used 3.2 vCPU-hours."]}}